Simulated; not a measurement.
{"formula": "Na2Tl2OBr2", "space_group": "I4/mmm", "property": "effective masses", "method": {"name": "r²SCAN+rVV10 without spin–orbit coupling or phonons, as the bare bands' conductivity masses, averaged over each edge's carriers at 300 K", "program": "The DFT code and BoltzTraP2 26.3.1"}, "notes": ["A carrier's mass is the harmonic mean over directions.", "The distance to the next band is the least at one k-point, among the states within 0.1 eV of the edge.", "Spin–orbit coupling on its heavy atoms can change the masses markedly.", "Coordinates of k are in the reciprocal axes of the conventional cell.", "The remaining notes are on the crystal's structure and ground state.", "The gap in r²SCAN+rVV10 is typically 20 to 30% too narrow, by our tests.", "With spin–orbit coupling a gap in r²SCAN+rVV10 is usually too narrow, so it needn't be nearer the real one than the gap without."], "caution": "Some of these results are doubtful; see the notes after them.", "values": {"electron_mass_mₑ": 0.55, "electron_masses_by_direction_mₑ": {"in the ab plane": 0.43, "along c": 1.3}, "electron_density_of_states_mass_mₑ": 1.5, "effective_density_of_conduction_states_at_300_K_per_cm3": 4.6e+19, "conduction_bottom_at": "zone-boundary point k = (0.5, 0, 0.5)", "distance_to_the_next_conduction_band_eV": 0.12, "hole_mass_mₑ": 4.7, "hole_masses_by_direction_mₑ": {"in the ab plane": 14, "along c": 2.0}, "hole_density_of_states_mass_mₑ": 7.6, "effective_density_of_valence_states_at_300_K_per_cm3": 5.3e+20, "valence_top_at": "zone-boundary point k = (0, 0, 1)", "distance_to_the_next_valence_band_eV": 0.47}, "structure": {"cell": {"a": 4.696, "c": 16.503}, "sites": [["Na", "4c", 0, 0.5, 0], ["Tl", "4e", 0, 0, 0.1466], ["O", "2a", 0, 0, 0], ["Br", "4e", 0, 0, 0.3823]], "relaxed_in": "r²SCAN+rVV10", "starting_structure": "a calculated one, made by putting other elements into a structure from the Materials Project or the Crystallography Open Database and relaxing it with the learned potential PET-OMat"}, "ground_state": {"method": "r²SCAN+rVV10", "program": "dft", "energy_above_hull_meV_per_atom": 85, "magnetic_order": "none"}, "notes_on_the_results": {"notes": ["HSE06 puts the valence top near k = (0.47, 0, 0), so the holes' masses may differ from these."], "on_the_method": {"known_error": "We have no test on bands as narrow as its holes', whose masses depend strongly on the functional, and whose real carriers often hop as small polarons."}}, "run_times": {"this_property": ["r²SCAN+rVV10 single point with band energies, 2 runs (7 atoms, 75 k-points): 6 s (bands at 48 k-points) and 12 s (bands at 18 k-points) on 4 vCPUs (Intel Xeon).", "r²SCAN+rVV10 single point with band energies, 4 runs (7 atoms, 75 k-points): from 6 s (bands at 228 k-points) to 16 s (bands at 320 k-points) on 16 vCPUs (Intel Xeon), summing to 36 s.", "BoltzTraP2, band interpolation and Boltzmann transport (7 atoms, 3 bands, 500 irreducible k-points): 24 s on 4 vCPUs (AMD EPYC).", "Together these used 12 vCPU-minutes."]}}